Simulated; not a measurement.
{"fragment": "Al(CH3)3", "formula": "AlC3H9", "covered_by": "acac*, 4 in the cell, or 2.5 a nm²", "abbreviations": {"acac": "acetylacetonate, C5H7O2"}, "face": "RuAl(100)", "about": "Part of a network of reactions for the thermal atomic layer deposition of RuAl on itself. The slab was cut from the crystal at rev-vdW-DF2's lattice (a = 2.993 Å), and is 8.8 Å thick, with its lowest 57% of atoms held and Al outermost. In rev-vdW-DF2 it had the lowest surface energy of 8 endings of 5 low-index faces that aren't polar, each in its smallest cell, at chemical potentials midway between those of the film's equilibria with its two neighbouring solids. In rev-vdW-DF2's tests of this slab with Cl, CO and an adatom, a finer k-mesh than the energies' moved an energy of adsorption by up to 0.02 eV (0.9%), a wider cell (where the site was the same) by 0.02 eV (0.9%), and more held layers by 0.02 eV (1.2%), where the percentages are of those energies' mean size.", "method": "Plane-wave PAW DFT in our DFT code. rev-vdW-DF2 made the structures and vibrations, from starts that learned potentials proposed, and r²SCAN+rVV10, optB88-vdW and RPBE are single points on those structures. optB88-vdW is close kin to rev-vdW-DF2, so their agreement shows little. RPBE has no dispersion, so it binds large fragments too weakly, to the slab and to each other. A star marks what is adsorbed. Energies are electronic, with no zero-point energy unless they say so. PET-MAD ran with D3 dispersion. The slab is Al72Ru54, with its lowest 72 atoms held, in a cell of 1.61 nm² by 30 Å, with a dipole correction. Its k-mesh is 2×2 shifted for structures and 3×3 for energies, which are extrapolated from a Gaussian smearing of 0.2 eV. Each energy had a search for lower electronic states. rev-vdW-DF2's also tested for a magnet, and the other methods have spin only where it found one. In a bond or a structure the slab's atoms are marked (s) and the layer's (l), and z is from the slab's highest atom under the layer alone. Atoms count as bonded within 1.22 times the sum of their covalent radii plus 0.1 Å, and hollows of different stacking aren't told apart. Wavenumbers are with the slab held still, so by the reduced mass the stretch of a bond to one of its atoms is too low, by up to about half where that atom is much the lighter. The layer is held still too, so the stretch of a heavy atom's bond to one of its light atoms can be several times too low. The layer's copies are spectators, and whatever the equation names is added to them. Every structure has that same count, which stay whole on the slab but are arranged anew, and its energy is taken against the layer alone, as its own search arranged it, which needn't be the lowest way. What is added can squeeze the spectators into the rest of a small cell, which can cost more than on a wide face at this coverage. Only a metal atom that is added, bare or in a complex, may bond to spectators, and not if one of its ligands is their like. Any other bond to one counts as another species, and so as another step. Whether such a layer would form, or last at a process's temperature, isn't tested here.", "the_layer_alone_in_rev-vdW-DF2": {"copies_by_their_bonds": {"O to 1 Al (×2)": 3, "C to 1 Al; O to 1 Al (×2)": 1}}, "known_errors": ["Against 9 binding energies of H, O and small molecules on Ru, Rh and Ir, derived from measurements, the mean absolute error was 0.33 eV (29% of the mean size) in rev-vdW-DF2, 0.49 (43%) in r²SCAN+rVV10, 0.33 (29%) in optB88-vdW and 0.29 (25%) in RPBE. In rev-vdW-DF2, all of them were too strong. RPBE's error is mostly that of NH₃ and two alkanes, which it binds too weakly or not at all. In rev-vdW-DF2, 7 differences between them of over 0.2 eV (0.61 on average) were 25% off, and 100% had the right sign. So rev-vdW-DF2 missed our pass mark (0.2 eV and 25%, with differences under 50% off and 85% right in sign). Trends between faces are barely tested. No measured case had a halogen, a precursor or a large ligand, or was on Mo or a compound.", "In all 26 whole reactions that were checked against tabulated enthalpies (of metal halides, carbonyls and RuO₄), all four methods put the way from the gaseous precursor to the film too far uphill, by a mean 1.6 to 1.9 eV a molecule (47% to 57% of the mean size). Their spread doesn't show this error, and how it's shared among the steps is unknown.", "That check is of clean faces. Among spectators only two values were checked, water's binding among O on Ru and CO's barrier to burning among O on Rh (with 0.44 of a layer, against the measured 0.5), and the mean absolute error was 0.18 eV (20% of the mean size) in rev-vdW-DF2, 0.33 (37%) in r²SCAN+rVV10, 0.18 (21%) in optB88-vdW and 0.27 (30%) in RPBE. These are too few for a pass.", "A lower arrangement may exist. A fragment that is no step's reactant has seldom had such a start.", "Of 161 random states and tops on covered faces, a search twice as long from another seed found one lower by over 0.1 eV for 29 (18%), by 1.12 eV at most, and only a higher one for 25. It found one for 1 of the 2 that had none.", "In 14 random cases with no spin in the narrower cells, VASP's r²SCAN+rVV10 gave the saddles' heights over their two ends within 0.008 eV of this program's on average (1.0% of their mean size), and 0.04 eV at worst."], "search": "The learned potential PET-MAD relaxed 56 starts, and then 32 changes to the lowest. The starts brought the free molecule down onto the layer or into a hole in it, or took its poses from the clean face, so a lower form may lie behind a barrier. Another learned potential relaxed the lowest again. DFT relaxed 5 of the proposed structures.", "reaction": "Al(CH3)3(g) → Al(CH3)3*", "its_energy_eV": {"covered": {"rev-vdW-DF2": -1.48, "r²SCAN+rVV10": -1.72, "optB88-vdW": -1.71, "RPBE": 0.17, "range": "1.89 eV, 149% of their mean size (0.24 eV without RPBE)", "signs": "differ, but only by RPBE's"}, "clean": {"rev-vdW-DF2": -1.49, "r²SCAN+rVV10": -1.71, "optB88-vdW": -1.47, "RPBE": -0.55}}, "rise_from_the_clean_face_eV": {"rev-vdW-DF2": 0.01, "r²SCAN+rVV10": -0.01, "optB88-vdW": -0.24, "RPBE": 0.72, "range": "0.96 eV, 392% of their mean size (0.25 eV without RPBE)", "signs": "differ, but only by RPBE's"}, "entrance": "PET-MAD pressed the molecule through the layer onto the slab and lifted it off in several ways, and DFT relaxed only the highest point of the lowest one or two, with the height of its centre held and springs that keep its bonds from stretching far, which can raise it. A point whose layer then moved by over 0.8 Å is passed over, so the easiest way in may be lower. It lay 6.5 Å from the slab, and at -0.10 eV against the free molecule in rev-vdW-DF2. So no clear barrier over the gas was seen, but the potential may hide one further in. The layer moved by up to 0.3 Å in that relaxation, so a point further in may lie higher.", "in_rev-vdW-DF2": {"bonded": "no bond to the slab; Al to a spectator's O", "bonded_on_the_clean_face": "Al to 4 Al and 1 Ru; C to 1 Al (×2)", "bonds_to_the_slab_Å": "none, and the nearest contact is 2.39 Å", "own_bonds_Å": {"Al1–C2": 2.0, "Al1–C6": 2.0, "Al1–C10": 2.01}, "bader_charge_e": -0.02, "bader_charges_e": {"Al1": 2.35, "C2": -0.66, "C6": -0.65, "C10": -0.63}, "work_function_eV": {"the_layer_alone": 2.97, "with_it": 3.36}, "wavenumbers_cm-1": "70 75 97 117 130 146 170 185 196 213 284 329 513 520 547 558 592 623 670 685 695 1109 1153 1170 1355 1393 1399 1401 1405 1410 2843 2882 2904 2925 2945 2963 2965 2967 2986", "to_the_nearest_spectators_Å": ["Al1–O(l) 1.90", "H7–H(l) 2.23", "H11–H(l) 2.60"], "structure_Å": "Al1 0.00 0.00 3.26; C2 -0.14 1.30 4.77; H3 -0.95 2.03 4.59; H4 -0.42 0.74 5.68; H5 0.76 1.88 5.02; C6 1.08 -1.62 3.69; H7 2.09 -1.34 4.03; H8 1.22 -2.29 2.81; H9 0.64 -2.24 4.49; C10 -1.87 -0.45 2.69; H11 -2.33 0.41 2.16; H12 -2.04 -1.35 2.06; H13 -2.47 -0.62 3.60; O(l) 0.88 0.72 1.74; H(l) 3.72 -2.80 3.58; H(l) -4.31 1.26 3.59"}, "notes": ["Some of the clean face's values are from a cell of another width.", "Al(CH3)3* is bound differently on the clean face (Al to 4 Al and 1 Ru; C to 1 Al (×2)), so the two faces' values are of unlike states."], "run_times": ["a search for a fragment's layers with the learned potential PET-MAD (266 atoms): 10,473 s on 16 vCPUs (AMD EPYC).", "anneals by molecular dynamics, and relaxations with a learned potential, and not DFT (182 atoms): 135 s on one shared H100.", "relaxations with a learned potential, and not DFT, 2 runs (182 to 195 atoms): 2 to 4 s each on one shared H100.", "rev-vdW-DF2 relaxation of a slab in our DFT code, 9 runs (182 to 195 atoms): 485 to 2,064 s each on 16 vCPUs (AMD EPYC, Intel Xeon).", "rev-vdW-DF2 single point on a slab in our DFT code, with a search for lower electronic states, 4 runs (182 to 195 atoms): 80 to 609 s each on 16 vCPUs (AMD EPYC, Intel Xeon).", "a search for a fragment's poses with the learned potential PET-MAD (139 atoms): 931 s on 16 vCPUs (AMD EPYC).", "a search for a fragment's poses among spectators with the learned potential PET-MAD (195 atoms): 2,631 s on 16 vCPUs (AMD EPYC).", "r²SCAN+rVV10 single point on a slab in our DFT code, with a search for lower electronic states, 4 runs (182 to 195 atoms): 275 to 430 s each on 16 vCPUs (AMD EPYC).", "optB88-vdW single point on a slab in our DFT code, with a search for lower electronic states, 4 runs (182 to 195 atoms): 96 to 177 s each on 16 vCPUs (AMD EPYC).", "RPBE single point on a slab in our DFT code, with a search for lower electronic states, 4 runs (182 to 195 atoms): 75 to 189 s each on 16 vCPUs (AMD EPYC, Intel Xeon).", "rev-vdW-DF2 force constants of an adsorbate by finite differences in our DFT code, 3 runs (195 atoms): 967 to 2,565 s each on 16 vCPUs (AMD EPYC, Intel Xeon).", "rev-vdW-DF2 relaxation with a molecule's height held in our DFT code, with the learned potential PET-MAD choosing the steps, 2 runs (195 atoms): 453 to 1,094 s each on 16 vCPUs (Intel Xeon).", "a run of our DFT code that needed more memory, 2 runs (182 to 195 atoms): 359 to 533 s each on 16 vCPUs (AMD EPYC).", "rev-vdW-DF2 single point on a slab in our DFT code, with a search for lower electronic states, 2 runs (182 to 195 atoms): 399 to 476 s each on 32 vCPUs (AMD EPYC)."]}